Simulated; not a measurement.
{"formula": "CaGa3Al", "space_group": "I4mm", "property": "core-level shift in X-ray photoemission", "of": {"line": "Ga 2p", "reference": "gallium, in space group 64"}, "method": {"name": "r²SCAN without spin–orbit coupling, with a core electron lifted to the Fermi level on one atom in a supercell of 40 atoms, and the valence electrons relaxed (ΔSCF). Our own script subtracts the reference crystal's result", "program": "VASP 6.6.1", "known_error": "In our tests on 43 lines of metals it missed the measured shifts by 0.3 eV on average, and Pd's and Pt's in intermetallics were about 0.6 too high."}, "notes": ["The sites of Ga are numbered as the structure lists them, and a value without a site is the mean over its atoms.", "A positive shift is a higher binding energy than the reference's. The initial-state part is from the level's depth in the ground state, and the screening part is positive where the hole is screened less well than in the reference. Satellites, vibrations and surfaces are left out.", "The level's depth is from the crystal's own cell, and the screening part from two runs of the supercell with the same settings, with the hole and without. There the hole's atom is a species of its own, and the others may have softer PAW files.", "The reference was calculated at its measured structure."], "structure": {"cell": {"a": 4.35, "c": 10.681}, "sites": [["Ca", "2a", 0, 0, 0], ["Ga", "2a", 0, 0, 0.3924], ["Ga", "4b", 0, 0.5, 0.2572], ["Al", "2a", 0, 0, 0.6245]], "relaxed_in": "r²SCAN", "starting_structure": "a calculated one from the Alexandria database"}, "values": {"binding_energy_from_the_fermi_level_eV": 1116.44, "binding_energy_shift_eV": 0.04, "initial_state_part_eV": 0.11, "screening_part_eV": -0.07, "binding_energy_from_the_fermi_level_by_site_eV": {"Ga1": 1116.43, "Ga2": 1116.44}, "binding_energy_shift_by_site_eV": {"Ga1": 0.03, "Ga2": 0.04}, "initial_state_part_by_site_eV": {"Ga1": 0.11, "Ga2": 0.1}, "screening_part_by_site_eV": {"Ga1": -0.08, "Ga2": -0.06}, "counted_from": "the Fermi level", "reference_counted_from": "the Fermi level"}, "ground_state": {"method": "r²SCAN", "program": "our DFT code", "energy_above_hull_meV_per_atom": 41, "magnetic_order": "none"}, "run_times": {"this_property": ["VASP, r²SCAN ground state with its core levels, 2 runs: 36 s (5 atoms, 864 k-points) and 2.0 min (4 atoms, 2,700 k-points) on 16 vCPUs (AMD EPYC).", "VASP, r²SCAN ΔSCF core-level binding energy from a ground state and a core-hole run, 3 runs: from 2.7 min (32 atoms, 36 k-points) to 4.7 min (40 atoms, 32 k-points) on 16 vCPUs (AMD EPYC), summing to 12 min.", "Together these used 3.9 vCPU-hours.", "Its runs, timed or not, include those on its reference."]}}